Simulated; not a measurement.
{"formula": "Sr3CuSb2O9", "space_group": "C2/m", "property": "relaxed structure and formation energy", "method": {"name": "r²SCAN", "program": "dft", "known_error": "On oxides and halides in our tests, it missed measured formation enthalpies by 0.07 eV per atom and volumes by 1% on average. Its competing phases and elements may have used any of our builds. Put on one zero, their energies agreed within 0.13 meV per atom in nine of ten, but about one magnetic run in fifty ended in another state."}, "notes": ["A learned potential took the relaxation's first steps, and DFT finished it. No distortion of lower symmetry was looked for, except any that an order of spins or orbitals brings, so the crystal may be unstable against one.", "The values with spin–orbit coupling rest on a further run, with no atom moved and the spins started along c. All the others leave it out.", "The hull is built from a list of measured and predicted phases of these elements, in the same method. Most of those were relaxed by a learned potential and then loosely by DFT, which in a few left the potential's cell as it was.", "In our tests the cohesive energies of 22 transition metals missed by 0.4 eV per atom on average, and a compound carries its elements' errors in proportion.", "A label such as Sr1 counts that element's sites, in the structure's order.", "The formation energy is relative to fcc Sr (ferromagnetic in r²SCAN, unlike the real metal; the moments lower that metal by about 8 meV per Sr atom), fcc Cu, rhombohedral Sb and O₂ molecules.", "Our list of phases has no other structure of this formula, so none was compared.", "Its gap is called direct or indirect in the zone of the magnetic cell, which is twice as large as the crystal's primitive cell and folds its bands.", "r²SCAN can choose the wrong magnetic order, or give one to a crystal that really has none."], "caution": "Some of these results are doubtful; see the notes after them.", "structure": {"cell": {"a": 9.704, "b": 5.685, "c": 6.963, "beta": 92.55}, "sites": [["Sr", "2a", 0, 0, 0], ["Sr", "4i", 0.3362, 0, 0.346], ["Cu", "2c", 0, 0, 0.5], ["Sb", "4i", 0.326, 0, 0.8265], ["O", "2b", 0, 0.5, 0], ["O", "4e", 0.25, 0.25, 0], ["O", "4i", 0.1457, 0, 0.694], ["O", "8j", 0.1026, 0.2562, 0.3337]], "relaxed_in": "r²SCAN", "before_relaxation": {"source": "a calculated one from the Alexandria database", "space_group": "P-3m1", "cell": {"a": 5.705, "c": 7.04}, "sites": [["Sr", "1a", 0, 0, 0], ["Sr", "2d", "1/3", "2/3", 0.3523], ["Cu", "1b", 0, 0, 0.5], ["Sb", "2d", "1/3", "2/3", 0.8273], ["O", "3e", 0.5, 0, 0], ["O", "6i", 0.1682, 0.8318, 0.6719]]}}, "values": {"formation_energy_eV_per_atom": -2.177, "energy_above_hull_meV_per_atom": 53, "cohesive_energy_eV_per_atom": 4.84, "band_gap_eV": 0.53, "gap_is_direct": false, "least_direct_gap_eV": 0.55, "density_g_per_cm3": 6.18, "volume_Å3_per_atom": 12.79, "magnetic_order": "antiferromagnetic", "kind_of_order_is_decided_in_this_method": true, "net_moment_μB_per_formula_unit": 0.0, "formation_energy_with_spin_orbit_eV_per_atom": -2.171, "band_gap_with_spin_orbit_eV": 0.52, "dimensions_of_bonding": 3, "is_polar": false, "nearest_neighbours_Å": {"Cu–O": 1.91, "Sb–O": 1.93, "Sr–O": 2.61}, "neighbours": {"Sr1": "12 O at 2.61 to 2.88 Å [SrO₁₂ cuboctahedron]", "Sr2": "12 O at 2.67 to 3.11 Å [SrO₁₂ cuboctahedron]", "Cu": "6 O (2 at 1.91 and 4 at 2.13 Å) [CuO₆ octahedron, uneven bonds, angles 86 to 94°]", "Sb": "6 O (2 at 1.93, 1 at 1.94 and 3 at 2.03 Å) [SbO₆ octahedron, angles 86 to 94°]", "O1 and O2": "2 Sb at 2.03 Å (180° apart) and 4 Sr at 2.81 to 2.94 Å", "O3 and O4": "1 Cu at 1.91 to 2.13 Å, 1 Sb at 1.93 to 1.94 Å (Cu–O–Sb 163 to 173°) and 4 Sr at 2.61 to 3.11 Å"}, "shortest_distances_of_other_pairs_Å": {"Sr–Sb": 3.35, "Sr–Cu": 3.41, "Sr–Sr": 3.75, "Cu–Sb": 3.81}, "lowest_mixture_of_other_formulas": [{"formula": "Sr2Sb2O7", "space_group": "Imma", "share_of_atoms": 0.733, "formation_energy_eV_per_atom": -2.335, "structure_is_from": "the Materials Project"}, {"formula": "SrCuO2", "space_group": "Cmcm", "share_of_atoms": 0.267, "formation_energy_eV_per_atom": -1.941, "structure_is_from": "the Materials Project"}], "energy_above_that_mixture_meV_per_atom": 53}, "notes_on_the_results": {"notes": ["In a separate calculation of its elastic constants at 0 K, a strain lowered the structure's energy, so it came out mechanically unstable. These values are for it undistorted.", "The crystal's relaxation began in space group P-3m1 with 15 atoms in the primitive cell, and didn't keep that symmetry.", "Through its 12 O, Sr1 shares faces with 6 Sr, 2 Cu and 6 Sb, and corners with 12 Sr. Through its 12 O, Sr2 shares faces with 6 Sr, 3 Cu and 5 Sb, and corners with 12 Sr. Through its 6 O, Cu shares faces with 8 Sr, and corners with 6 Sb. Through its 6 O, Sb shares faces with 8 Sr, and corners with 3 Cu and 3 Sb (Sb–O–Sb 180°).", "Against the structure on which the magnetic orders were first compared, the lowest one's relaxation strains the crystal by up to 2.5% and shifts atoms by up to 0.26 Å.", "Without a U, the gap in r²SCAN of a compound with moments on an open d shell can be several times too narrow."]}, "run_times": {"relaxation_and_ground_state": ["The learned potential PET-MAD, first guess at the structure, which DFT may not use (15 atoms): 10 s on 4 vCPUs (Intel Xeon).", "r²SCAN single point, 5 runs (15 atoms): from 8 s (5×5×5 k-mesh, light settings) to 14 s (150 k-points, spin-polarised, light settings) on 4 vCPUs (AMD EPYC), summing to 61 s.", "r²SCAN single point, 11 runs (spin-polarised): from 7 s (15 atoms, 288 k-points, light settings) to 61 s (30 atoms, 400 k-points) on 16 vCPUs (AMD EPYC), summing to 4.5 min.", "r²SCAN relaxation, 2 runs (spin-polarised): 14 s (15 atoms, 243 k-points, 6 steps) and 48 s (30 atoms, 96 k-points, 9 steps) on 16 vCPUs (AMD EPYC).", "r²SCAN single point with band energies, 3 runs (30 atoms, spin-polarised): from 20 s (36 k-points, bands at 12 k-points) to 1.7 min (400 k-points, bands at 115 k-points) on 16 vCPUs (AMD EPYC), summing to 3.4 min.", "r²SCAN+SOC single point with band energies (30 atoms, 36 k-points, bands at 12 k-points): 61 s on 16 vCPUs (AMD EPYC).", "Together these used 2.7 vCPU-hours."]}}